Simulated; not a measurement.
{"material": "amorphous AlN", "defect": "electrons trapped by the film itself, singly and as a closed-shell pair", "method": "These results are calculated by density functional theory, in the hybrid HSE06 unless a key names another functional. The film is modelled by 6 periodic cells, with no surface, which were chosen from 12 for a low energy and a wide gap. First the learned potential PET-MAD-S 1.6 quenched them from the melt at about 100 K/ps, with springs to keep hot anions from pairing. r²SCAN then aged each by keeping whichever of over 100 local disturbances lowered it, and r²SCAN+rVV10 relaxed it to zero stress. Plain r²SCAN then relaxed its atoms once more. Each site is one cell, with the deepest trap that was found in it at each charge. A pair can lie elsewhere than a single carrier, or switch several bonds, so U needn't be one trap's. Our plane-wave PAW DFT code relaxed each charge at fixed volume and spin, first in r²SCAN (500 eV) from distorted starts and from the neighbouring charges' structures, and then in HSE06 (450 eV) from the best of those, at the k-point (¼, ¼, ¼), with Γ too for the band edges. Spin–orbit coupling and zero-point motion are left out. Charged cells have Kumagai and Oba's correction, and vertical levels that of Gake et al., both in our own code, with the film's dielectric constants from perturbation theory in r²SCAN, at Γ in one to three of its cells.", "known_error": "In our tests, mostly on vacancies, H and main-group guests in oxides and nitrides, a site's thermodynamic level in HSE06 moved by 0.05 eV in VASP at the same structures (root mean square), by 0.2 in a cell four times as large, and by 0.2 with 60% more starts, which moved a mean of six sites by 0.1. Most hardly moved, and a few by 1 eV or more. Those starts moved HSE06's vertical levels by 0.4 eV, and formation energies in both HSE06 and r²SCAN by 0.2, apart from two sites in Si₃N₄. Where we compared them, HSE06's gaps of such cells lay from about 1.5 eV under measured ones (SiO₂ and AlN) to about 1 over (Nb₂O₅), so whether a level near an edge is in a real film's gap isn't settled.", "check_against_measurements": "We found no measured level of an identified defect in an amorphous nitride. In HSE06, eleven vertical levels in amorphous oxides were 0.9 eV from measured absorption, photoemission and detrapping energies (root mean square), which misses our bar of 0.6, though an absorption also has the attraction that these leave out. The error in a change was 1.2 eV, against 2.1 for predicting none. HSE06's thermodynamic levels in two silicate glasses failed against redox potentials in melts: under 80% of pairs were in order, and changes were worse than predicting none. A melt compensates each charge and these cells don't, and the errors follow the defect's charge, by about 1 eV for each unit.", "definitions": "A level is the Fermi level at which two relaxed charges are equal in energy, whatever barrier lies between them. A vertical level keeps the atoms of its first charge, and has no attraction between electron and hole. Each method's edges are its own highest filled and lowest empty levels of the same cell with nothing added. They can be tail states, and they and the film's own traps can lie on the miscoordinated atoms that a fast quench leaves. U is the level at which a charge gains an electron less that at which it loses one. A carrier counts as spread if under about half of it lies in a sphere of 15 atoms' volume. So small a cell can't hold a shallow, hydrogen-like state. A state with no unpaired electron is spin-restricted. Each method has its own state of each charge, which is the lowest that it found, except that one with a spread carrier has to be 0.7 eV lower to count. Charges that weren't tried can be lower, as the film itself can trap further carriers. A bond is any contact within 0.45 Å of the covalent radii's sum that no third atom bridges at over 80°. An atom's spin or share is that in its Voronoi cell.", "charges_tried": ["0", "−1", "−2"], "site": "5 of 6", "the_host_cells_atoms_by_number_of_bonds_in_r2scan": {"Al": {"3": 2, "4": 50, "5": 2}, "N": {"3": 3, "4": 48, "5": 3}}, "structure_before_relaxing_made_from_the_r2scan_host": {"lattice_angstrom": [[10.479, -0.015, 0.032], [-0.015, 10.631, 0.062], [0.032, 0.062, 10.522]], "positions_angstrom": {"Al1": [3.15, 1.69, 5.89], "Al2": [1.75, 6.84, 5.74], "Al3": [10.29, 4.78, 3.6], "Al4": [6.52, 10.63, 10.24], "Al5": [8.08, 7.09, 2.48], "Al6": [2.25, 2.77, 8.8], "Al7": [0.48, 4.71, 6.62], "Al8": [5.97, 8.87, 3.47], "Al9": [9.98, 8.97, 7.02], "Al10": [8.47, 1.55, 9.95], "Al11": [3.83, 9.45, 5.52], "Al12": [2.97, 8.74, 2.9], "Al13": [4.85, 1.46, 7.86], "Al14": [4.55, 6.6, 1.9], "Al15": [8.0, 0.51, 7.07], "Al16": [7.97, 5.59, 5.41], "Al17": [8.32, 9.63, 1.28], "Al18": [0.63, 9.84, 2.33], "Al19": [9.01, 6.24, 8.34], "Al20": [2.17, 10.35, 8.19], "Al21": [5.87, 0.84, 5.16], "Al22": [10.29, 8.22, 10.36], "Al23": [2.81, 4.69, 3.76], "Al24": [1.4, 5.69, 9.27], "Al25": [7.61, 2.98, 6.95], "Al26": [4.69, 9.55, 8.3], "Al27": [9.5, 5.53, 0.59], "Al28": [3.67, 4.59, 6.86], "Al29": [9.61, 3.19, 1.52], "Al30": [6.46, 1.45, 2.33], "Al31": [1.29, 6.65, 1.68], "Al32": [5.45, 3.51, 4.5], "Al33": [6.77, 8.62, 6.18], "Al34": [7.8, 8.93, 8.92], "Al35": [0.27, 1.67, 6.6], "Al36": [8.44, 10.18, 4.32], "Al37": [1.11, 10.14, 5.19], "Al38": [10.3, 7.6, 4.13], "Al39": [8.29, 2.49, 4.54], "Al40": [2.15, 4.25, 1.29], "Al41": [4.29, 5.2, 9.83], "Al42": [3.2, 1.28, 3.08], "Al43": [3.3, 7.14, 7.7], "Al44": [6.4, 7.1, 0.09], "Al45": [0.46, 1.57, 3.57], "Al46": [6.67, 4.56, 1.71], "Al47": [0.76, 0.87, 0.32], "Al48": [4.6, 3.0, 1.59], "Al49": [9.87, 3.48, 9.01], "Al50": [4.78, 6.69, 4.98], "Al51": [6.12, 6.61, 7.74], "Al52": [3.08, 8.1, 10.41], "Al53": [7.17, 4.3, 9.81], "Al54": [3.65, 0.27, 0.32], "N55": [0.52, 8.19, 5.66], "N56": [8.35, 9.56, 6.15], "N57": [5.46, 4.02, 0.19], "N58": [6.38, 1.46, 6.85], "N59": [1.44, 0.96, 2.08], "N60": [7.03, 8.83, 0.12], "N61": [2.55, 4.32, 9.96], "N62": [4.51, 6.86, 0.05], "N63": [4.45, 1.88, 4.63], "N64": [1.21, 5.18, 4.79], "N65": [0.7, 3.12, 7.72], "N66": [4.61, 1.12, 1.71], "N67": [10.1, 2.3, 10.51], "N68": [3.46, 7.63, 5.92], "N69": [1.12, 8.05, 2.85], "N70": [10.17, 9.85, 0.72], "N71": [7.52, 0.82, 0.94], "N72": [9.23, 7.23, 1.07], "N73": [8.23, 4.23, 0.87], "N74": [10.2, 10.42, 3.93], "N75": [2.76, 10.07, 4.18], "N76": [8.03, 3.07, 8.78], "N77": [2.99, 3.21, 2.56], "N78": [7.16, 3.85, 5.32], "N79": [7.3, 1.01, 3.95], "N80": [6.04, 3.28, 2.76], "N81": [4.96, 0.36, 9.4], "N82": [1.91, 5.82, 7.39], "N83": [6.17, 8.52, 7.93], "N84": [3.09, 8.7, 8.66], "N85": [1.46, 1.66, 5.15], "N86": [6.47, 6.35, 1.88], "N87": [8.98, 1.88, 6.21], "N88": [9.02, 6.21, 3.88], "N89": [6.53, 6.78, 5.82], "N90": [3.71, 0.08, 6.93], "N91": [3.1, 9.31, 1.16], "N92": [3.58, 2.82, 7.44], "N93": [2.9, 5.79, 2.19], "N94": [2.22, 0.99, 9.6], "N95": [9.24, 5.37, 6.74], "N96": [5.63, 9.62, 5.1], "N97": [1.43, 7.2, 10.4], "N98": [7.24, 6.08, 9.14], "N99": [9.44, 8.08, 8.59], "N100": [7.76, 8.91, 3.01], "N101": [4.2, 4.88, 5.02], "N102": [8.02, 0.14, 8.86], "N103": [0.66, 10.47, 7.12], "N104": [4.56, 7.74, 3.34], "N105": [0.38, 4.84, 1.72], "N106": [4.53, 5.74, 8.02], "N107": [10.12, 5.24, 9.42], "N108": [9.69, 2.97, 3.39]}}, "gap_in_hse06_ev": 3.39, "gap_in_r2scan_ev": 2.66, "levels": [{"charges": "0/−1", "above_valence_edge_in_hse06_ev": 2.99, "below_conduction_edge_in_hse06_ev": 0.4, "above_valence_edge_in_r2scan_ev": 2.38}, {"charges": "−1/−2", "above_valence_edge_in_hse06_ev": 3.28, "below_conduction_edge_in_hse06_ev": 0.11, "above_valence_edge_in_r2scan_ev": 2.76}, {"charges": "0/−2", "above_valence_edge_in_hse06_ev": 3.13, "below_conduction_edge_in_hse06_ev": 0.26, "above_valence_edge_in_r2scan_ev": 2.57}], "vertical_levels": [{"from_charge": "−1", "to_charge": "0", "above_valence_edge_in_hse06_ev": 1.92, "below_conduction_edge_in_hse06_ev": 1.47}, {"from_charge": "−1", "to_charge": "−2", "above_valence_edge_in_hse06_ev": 4.43, "below_conduction_edge_in_hse06_ev": -1.04, "notes_on_hse06": ["Here it lies within the conduction band."]}, {"from_charge": "−2", "to_charge": "−1", "above_valence_edge_in_hse06_ev": 2.07, "below_conduction_edge_in_hse06_ev": 1.32}], "u_by_charge_in_hse06_ev": {"−1": 0.28}, "states_in_hse06": [{"charge": "0", "unpaired_electrons": 0, "lowest_of_the_charges_tried_at_fermi_levels": "below 2.99 eV", "unpaired_electrons_tried_in_either_method": [0], "starts": {"HSE06": 1, "r²SCAN": 3}, "largest_force_ev_per_angstrom": 0.007}, {"charge": "−1", "unpaired_electrons": 1, "carriers": "bound", "lowest_of_the_charges_tried_at_fermi_levels": "above 2.99 eV and below 3.28 eV", "correction_included_in_hse06_ev": 0.18, "atoms_with_most_spin": [{"atom": "Al8", "spin": 0.47, "bonds": "N at 1.89, N at 1.89, N at 1.95 Å"}, {"atom": "Al30", "spin": 0.11, "bonds": "N at 1.87, N at 1.91, N at 1.97, N at 1.99 Å"}], "other_minima": [{"uncorrected_energy_over_this_in_hse06_ev": 0.5, "unpaired_electrons": 1}, {"uncorrected_energy_over_this_in_hse06_ev": 1.06, "unpaired_electrons": 1}], "unpaired_electrons_tried_in_either_method": [1], "starts": {"HSE06": 6, "r²SCAN": 15}, "largest_force_ev_per_angstrom": 0.014, "relaxed_positions_of_atoms_that_moved_over_0.15_angstrom": {"Al8": [5.93, 9.1, 3.33], "Al30": [6.37, 1.32, 2.35]}}, {"charge": "−2", "unpaired_electrons": 0, "carriers": "bound", "lowest_of_the_charges_tried_at_fermi_levels": "above 3.28 eV", "correction_included_in_hse06_ev": 0.65, "shortest_new_or_shortened_unbridged_contacts_between_the_films_cations": ["Al4–Al8 at 2.86 Å"], "trapped_pairs": [{"what": "a pair of electrons", "mainly_on": [{"atom": "Al8", "share": 0.3, "bonds": "N at 1.94, N at 1.94, N at 2.10, Al at 2.86 Å"}, {"atom": "Al4", "share": 0.14, "bonds": "N at 1.92, N at 1.93, N at 1.93, N at 2.29, Al at 2.86 Å"}]}], "unpaired_electrons_tried_in_either_method": [0], "starts": {"HSE06": 1, "r²SCAN": 20}, "largest_force_ev_per_angstrom": 0.013, "relaxed_positions_of_atoms_that_moved_over_0.15_angstrom": {"Al4": [5.97, 10.4, 11.13], "Al8": [5.93, 9.14, 3.2], "Al10": [8.3, 1.45, 9.92], "Al34": [7.78, 9.09, 8.98], "Al38": [10.11, 7.76, 4.06], "Al54": [3.44, 0.34, 0.29], "N66": [4.54, 1.19, 1.57], "N81": [4.96, 0.28, 9.52], "N100": [8.01, 8.84, 3.09], "N102": [8.42, 0.13, 8.72]}}]}